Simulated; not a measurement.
{"formula": "CdBr2", "space_group": "R-3m", "property": "refractive index and optical absorption", "method": {"name": "r²SCAN+rVV10 by independent particles, moved to HSE06's gap, without excitons, local fields, phonons or spin–orbit coupling", "program": "dft", "known_error": "In our tests on 54 crystals with direct gaps over 1.2 eV, it missed the refractive index measured below the gap by 3% on average, while Abbe numbers were about a quarter too high, and absorption near the edge was often only half the measured."}, "notes": ["Local fields would lower the index and the absorption most for light polarised perpendicular to its layers. In our tests on four layered semiconductors, that index less the one within the layers was 0.2 to 0.6 too high, so a large birefringence may be half the real one, and a small one many times too small or of the wrong sign.", "The onsets rest on HSE06's gap, which is too narrow in such halides, and leave out excitons, which lower a real edge and so take back part of that error. In our tests on five, that gap lay from 1.5 eV under the measured edge of absorption to 0.3 above it.", "The remaining notes are on the crystal's structure and ground state.", "The gap of a halide in r²SCAN+rVV10 is typically 25 to 35% too narrow, by our tests."], "caution": "Some of these results are doubtful; see the notes after them.", "values": {"refractive_index_at_long_wavelengths": 2.0, "electronic_permittivity": 3.99, "refractive_index_at_589_nm": 2.05, "refractive_index_at_589_nm_by_polarisation": {"across c": 2.06, "along c": 2.03}, "birefringence_at_long_wavelengths": 0.029, "birefringence_at_589_nm": 0.031, "abbe_number": 26, "onset_of_direct_absorption_at_1_per_μm_eV": 4.25, "onset_above_band_gap_eV": 0.19, "onset_of_direct_absorption_at_10_per_μm_eV": 4.97, "direct_absorption_at_589_nm_per_μm": 0, "efficiency_of_an_ideal_solar_cell_0.5_μm_thick_by_direct_absorption_percent": 0.0}, "structure": {"cell": {"a": 3.98, "c": 37.706}, "sites": [["Cd", "3a", 0, 0, 0], ["Cd", "3b", 0, 0, 0.5], ["Br", "6c", 0, 0, 0.1251], ["Br", "6c", 0, 0, 0.2918]], "relaxed_in": "r²SCAN+rVV10", "starting_structure": "a calculated one from the Open Quantum Materials Database"}, "ground_state": {"method": "r²SCAN+rVV10", "program": "dft", "energy_above_hull_meV_per_atom": 0, "magnetic_order": "none"}, "notes_on_the_results": {"notes": ["Every transition is moved up by 0.62 eV, which makes the least direct gap 4.07 eV, as in HSE06. That is also its band gap, to within 0.02 eV.", "The transition across r²SCAN+rVV10's least direct gap, at Γ, is forbidden or nearly so: its Kane energy 2|p|²/m is under 0.01 eV. The first transition at that point whose mean Kane energy is 1 eV or more lies 0.14 eV higher.", "Some polarisation reaches 1 per μm at 4.21 eV, and at 4.46 eV all of them do, a spread of 0.26 eV. By axis, it is first reached at 4.46 eV across c and 4.21 eV along c.", "Up to 11 eV, the mean ε₂, smoothed by 0.1 eV, has peaks of 5.9 at 6.6 eV, 7.7 at 7.9 eV and 6.1 at 9.9 eV.", "Spin–orbit coupling, which is left out, narrows the least direct gap by 0.17 eV, and may move the onsets by as much."]}, "run_times": {"this_property": ["HSE06 single point with band energies (6 atoms, 49 k-points, bands at 6 k-points): 12 s on 16 vCPUs (AMD EPYC).", "r²SCAN+rVV10 single point with independent-particle optics (6 atoms, 98 k-points, 66 bands, k·p interpolation between the k-points): 27 s on 4 vCPUs (AMD EPYC).", "r²SCAN+rVV10 single point with independent-particle optics (6 atoms, 98 k-points, 1 k-point for the optics, 14 empty bands): 13 s on 4 vCPUs (AMD EPYC).", "Together these used 5.9 vCPU-minutes."]}}